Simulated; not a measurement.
{"molecule": "Mo(CO)(NO)", "what": "The cross section and rate for the ionisation of carbonyl(nitrosyl)molybdenum by electrons, with its polarisability, in the gas", "formula": "CMoNO2", "ligands": {"CO": "carbonyl", "NO": "nitrosyl"}, "about": "Each species is calculated as one molecule in vacuum, in its lowest form found. Molecules are chosen to fill series, and some have never been made.", "series": ["The ions of M(CO)(NO), in the gas", "The ions of Mo(CO)L (L neutral), in the gas", "The ions of Mo(CO)ₙ(NO), in the gas"], "method": {"structure": "The lowest form found of the neutral, a doublet, from starts that the learned potential OrbMol-v2 proposed. It was relaxed in ωB97X-D3(BJ), in PySCF.", "cross_section": "The binary-encounter-Bethe (BEB) model of Kim and Rudd (Phys. Rev. A 50, 3954), a formula with no fitted constant, on the binding and kinetic energies of Hartree–Fock orbitals from PySCF 2.15.1. Those are in def2-TZVP. The level with the largest share (86%) of the orbital that ωB97X-D3(BJ)'s ion lacks is moved to ωB97M-V's vertical ionisation energy, as is any that lies above that, and the others keep Hartree–Fock's energies, which are often too deep. The rates depend strongly on those levels, so they're rougher than the peak. It's the total over all the ions that a collision gives, but leaves out excitation followed by autoionisation. Orbitals of like energies are listed together. Atoms beyond Ne have that basis uncontracted, and SBKJC core potentials, after Huo and Kim (Chem. Phys. Lett. 319, 576). Ionisation from those cores is left out.", "on_G₀W₀'s_levels": "The same sum, on ωB97X-D3(BJ)'s orbitals in that basis, with their binding energies from PySCF's G₀W₀ (density-fitted, by analytic continuation), and with no level moved. Each estimates a band of the photoelectron spectrum, without spin–orbit coupling, though beyond about 20 eV a real band often breaks up into satellites. Levels that DFT puts deeper than 40 eV only keep DFT's energies, and are marked so. A level's make-up is Löwdin's, in the free atoms' orbitals. Each spin has levels of its own, which only roughly stand for the ion's multiplets.", "dipole_and_polarisability": "ωB97M-V without its VV10 term, in PySCF, with all electrons in x2c-TZVPPall and diffuse functions. The polarisability is the electronic part alone, from the dipole in small static fields."}, "checks_against_measurements": ["On 1 measured peak cross section of a transition metal's compound, BEB on Hartree–Fock's levels is off by 0.30 Å² (2.0%), but that is too few to judge. BEB on G₀W₀'s levels is off by 9.7%.", "The rates, and the cross sections away from the peak, aren't checked.", "On 23 measured first photoelectron bands of transition metals' compounds (mostly closed shells), G₀W₀ is off by a mean of 0.25 eV (2.6%) and at most 0.7 eV, which passes the limit of 5% that was set beforehand. Their deeper levels aren't checked.", "On 16 measured polarisabilities (of hydrides, halides, three metallocenes and OsO4), ωB97M-V is off by a mean of 0.31 Å³ (3.6%), which passes the limit of 6% that was set beforehand, as do its trends. It had no case like this one, so this counts as unchecked."], "doubts": ["Some of these results are doubtful; see the notes after them."], "vertical_ionisation_energy_eV": {"ωB97M-V": 7.24, "PBE0-D3(BJ)": 7.39, "r²SCAN-D4": 7.46, "B2GP-PLYP-D3(BJ)": 7.4, "CCSD(T)": 7.47}, "Hartree–Fock_orbitals_[binding_eV,kinetic_eV,electrons]": [[7.3, 42.5, 1, "moved to the ionisation energy"], [9.4, 40.3, 1], [10.3, 53.4, 2], [10.5, 57.3, 2], [10.7, 62.6, 1], [14.7, 50.5, 1], [15.1, 48.2, 2], [15.4, 50.7, 1], [16.2, 48.7, 2], [16.5, 52.5, 1], [17.2, 54.2, 1], [17.5, 65.0, 1], [18.6, 67.4, 1], [19.2, 55.3, 2], [20.1, 67.2, 1], [20.9, 65.6, 1], [22.8, 71.1, 1], [26.4, 76.2, 1], [39.3, 75.4, 3], [41.6, 76.5, 1], [46.7, 50.9, 1], [48.4, 49.0, 2], [52.9, 48.9, 3], [79.4, 32.8, 1], [83.4, 32.2, 1], [307.8, 436.1, 2], [425.7, 602.0, 2], [560.3, 794.4, 4]], "BEB_cross_section_Å²": {"8 eV": 0.0875, "10 eV": 0.369, "12 eV": 1.04, "15 eV": 2.09, "20 eV": 4.04, "30 eV": 7.14, "50 eV": 9.82, "70 eV": 10.6, "100 eV": 10.7, "200 eV": 8.94, "500 eV": 5.49, "1000 eV": 3.39}, "its_peak": {"eV": 84, "Å²": 10.8}, "BEB_rate_coefficient_for_Maxwellian_electrons_m³_per_s": {"kT = 2 eV": {"value": 5.5e-16, "with_the_methods'_highest_and_lowest_ionisation_energies": [5.1e-16, 5.5e-16]}, "kT = 3 eV": {"value": 3.2e-15, "with_the_methods'_highest_and_lowest_ionisation_energies": [3.1e-15, 3.2e-15]}, "kT = 5 eV": {"value": 1.7e-14, "with_the_methods'_highest_and_lowest_ionisation_energies": [1.6e-14, 1.7e-14]}, "kT = 10 eV": {"value": 7.6e-14, "with_the_methods'_highest_and_lowest_ionisation_energies": [7.5e-14, 7.6e-14]}}, "on_G₀W₀'s_levels": {"G₀W₀_levels_[binding_eV,kinetic_eV,electrons,make-up]": [[7.2, 48.3, 1, "74% Mo 4d"], [7.3, 37.7, 1, "69% Mo 4d, 28% Mo 5s"], [7.6, 49.2, 1, "80% Mo 4d"], [8.4, 55.7, 1, "56% Mo 4d, 34% O 2p"], [8.4, 58.7, 1, "42% O 2p, 36% Mo 4d"], [8.7, 55.3, 2, "53% Mo 4d, 38% O 2p"], [14.3, 54.4, 2, "42% O 2p, 21% C 2p"], [14.6, 52.7, 4, "59% O 2p, 28% C 2p"], [14.9, 51.1, 1, "46% O 2p, 46% N 2p"], [15.3, 51.0, 3, "45% O 2p, 42% N 2p"], [16.0, 67.5, 2, "44% O 2p, 22% N 2p"], [17.9, 67.0, 2, "46% O 2p, 23% C 2s"], [20.9, 75.5, 2, "36% N 2s, 23% O 2s"], [33.4, 78.0, 2, "58% O 2s"], [34.6, 75.6, 2, "46% O 2s, 25% N 2s"], [43.7, 49.8, 2, "98% Mo 4p", "DFT's"], [44.8, 49.2, 3, "97% Mo 4p", "DFT's"], [45.6, 48.9, 1, "95% Mo 4p", "DFT's"], [71.5, 32.8, 2, "96% Mo 4s", "DFT's"], [282.0, 435.4, 2, "99% C 1s", "DFT's"], [395.4, 601.4, 2, "100% N 1s", "DFT's"], [524.0, 793.7, 4, "100% O 1s", "DFT's"]], "BEB_cross_section_Å²": {"8 eV": 0.205, "10 eV": 1.25, "12 eV": 2.37, "15 eV": 3.8, "20 eV": 6.48, "30 eV": 10.1, "50 eV": 12.9, "70 eV": 13.7, "100 eV": 13.4, "200 eV": 11.0, "500 eV": 6.61, "1000 eV": 4.05}, "its_peak": {"eV": 76, "Å²": 13.7}, "BEB_rate_coefficient_for_Maxwellian_electrons_m³_per_s": {"kT = 2 eV": 1.3e-15, "kT = 3 eV": 6.5e-15, "kT = 5 eV": 2.9e-14, "kT = 10 eV": 1.1e-13}, "agreement": "Its first level, at 7.16 eV, is 1% below ωB97M-V's vertical ionisation energy. Its peak is 27% above that on Hartree–Fock's levels, and its rate at kT = 3 eV is 101% above theirs."}, "in_ωB97M-V": {"dipole_moment_D": 5.94, "mean_polarisability_Å³": 12.9}, "atoms_in_ωB97X-D3(BJ)_Å": "Mo 0.000 0.000 0.000; C 0.172 -1.777 0.679; O 0.310 -2.837 1.112; N 1.449 0.386 0.880; O 2.431 0.619 1.487", "notes_on_the_results": {"doubts": ["The quartet of Mo(CO)(NO) lies too close to its doublet to be sure of its spin.", "In the reference determinant of CCSD(T), Mo(CO)(NO) is a mixture of spins (⟨S²⟩ is 1.12, against 0.75 for a pure doublet), which makes CCSD(T) and B2GP-PLYP-D3(BJ) less sure.", "In ωB97M-V, Mo(CO)(NO)⁺ at the neutral's structure is a mixture of spins (⟨S²⟩ is 2.19, against 2.00 for a pure triplet), and no energy is corrected for that."]}, "run_times": ["ωB97X-D3(BJ) relaxations of a neutral species, with its vibrations, and its single points in four functionals and with spin–orbit coupling, and its ions at that structure, its Hartree–Fock orbitals and its dipole in small fields, in PySCF (5 atoms): 1,356 s on 4 vCPUs (AMD EPYC).", "ωB97X-D3(BJ) single points of a neutral and its cation, with the neutral's Hartree–Fock orbitals and G0W0 levels, in PySCF (5 atoms): 75 s on 4 vCPUs (Intel Xeon)."]}